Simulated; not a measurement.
{"formula": "Mn4GaC2", "space_group": "Cmcm", "property": "electric field gradients and quadrupole couplings", "method": {"name": "r²SCAN", "program": "dft", "known_error": "In our tests on 74 crystals, none a known magnet or with a U, 83 quadrupole couplings lay typically 10% from the measured ones, but small ones can be far off, and in four salts with nearly degenerate d orbitals Fe's Mössbauer splittings were mostly 1.6 to 3 times too large."}, "notes": ["The gradients are for atoms at rest. Vzz is the tensor's principal value of largest size. A coupling is the size of eQVzz/h, for the isotope's tabulated quadrupole moment Q (Stone, IAEA, INDC(NDS)-0833, 2021). A site's number counts its element's sites in the structure's order.", "The gradients are those of the magnetic state, whose order, uneven filling of the orbitals or slight distortion can give a site a gradient or an asymmetry that the structure's symmetry forbids. Where it makes a site's atoms differ, the largest is given. An NQR line leaves out the hyperfine field of that order, which would split it.", "The remaining notes are on the crystal's structure and ground state.", "r²SCAN can give a metal moments that are too large, or that the real one lacks, and can choose the wrong order."], "caution": "Some of these results are doubtful; see the notes after them.", "values": {"sites": {"Mn1": {"Vzz_1e21_V_per_m2": 4.35, "asymmetry": 0.2, "isotope": "55Mn", "quadrupole_coupling_size_MHz": 34.7, "highest_NQR_line_MHz": 10.3}, "Mn2": {"Vzz_1e21_V_per_m2": 4.7, "asymmetry": 0.38, "isotope": "55Mn", "quadrupole_coupling_size_MHz": 37.5, "highest_NQR_line_MHz": 11.0}, "Mn3": {"Vzz_1e21_V_per_m2": 3.25, "asymmetry": 0.85, "isotope": "55Mn", "quadrupole_coupling_size_MHz": 25.9, "highest_NQR_line_MHz": 7.02}, "Ga": {"Vzz_1e21_V_per_m2": 3.05, "asymmetry": 0.53, "Vzz_axis": "along a", "isotope": "69Ga", "quadrupole_coupling_size_MHz": 12.6, "highest_NQR_line_MHz": 6.59}, "C": {"Vzz_1e21_V_per_m2": -0.64, "asymmetry": 0.87}}}, "structure": {"cell": {"a": 2.986, "b": 9.963, "c": 10.263}, "sites": [["Mn", "4a", 0, 0, 0], ["Mn", "4c", 0, 0.409, 0.25], ["Mn", "8f", 0, 0.256, 0.5994], ["Ga", "4c", 0, 0.1114, 0.25], ["C", "8f", 0, 0.3636, 0.0606]], "relaxed_in": "r²SCAN", "starting_structure": "a calculated one from the Alexandria database"}, "ground_state": {"method": "r²SCAN", "program": "dft", "energy_above_hull_meV_per_atom": 51, "magnetic_order": "ferromagnetic"}, "notes_on_the_results": {"notes": ["By Löwdin's projections, Ga's p orbital along the axis of Vzz holds 0.82 electrons, and the two across it 0.95 each on average. These counts move charge from anions to cations, so they compare only between sites with like neighbours, and to about 0.03 electron. In our tests an imbalance of under 0.2 electron followed the gradient poorly.", "At Mn1, Mn2, Mn3 and C, a coarser mesh of k-points may change the gradient by up to a quarter, or by 0.04 × 10²¹ V/m² where it is small.", "Where the asymmetry is near 1, Vzz's sign and axis say little."]}, "run_times": {"this_property": ["r²SCAN single point with electric field gradients, 2 runs (14 atoms, spin-polarised): 55 s (640 k-points) and 90 s (1,176 k-points) on 16 vCPUs (Intel Xeon).", "r²SCAN single point (14 atoms, 640 k-points, spin-polarised): 84 s on 16 vCPUs (Intel Xeon).", "Together these used 61 vCPU-minutes."]}}